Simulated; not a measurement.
{"formula": "La2Y3S4", "space_group": "C2/m", "property": "plasma frequency and Fermi velocity", "method": {"name": "r²SCAN", "program": "The DFT code and BoltzTraP2 26.3.1", "known_error": "In our tests on 28 metals, its plasma frequencies missed the measured ones by 13% in the median and were mostly too high, most of all in the magnets Fe and FeSn, at 1.7 and 2.6 times the measured."}, "notes": ["BoltzTraP2 interpolated the bands from 5408 irreducible k-points. The sums over the Fermi surface are at 300 K, without spin–orbit coupling. The plasma frequency is Drude's, unscreened. All electrons are taken to have one mean free path λ, which isn't calculated. Correlations that make electrons heavier are left out."], "values": {"plasma_frequency_eV": 3.54, "rms_fermi_velocity_1e5_m_per_s": 4.78, "resistivity_times_mean_free_path_1e-16_ohm_m2": 20.1, "lowest_plasma_frequency_eV": 2.98, "highest_plasma_frequency_eV": 4.08, "resistivity_times_mean_free_path_along_best_axis_1e-16_ohm_m2": 16.0, "resistivity_times_mean_free_path_along_worst_axis_1e-16_ohm_m2": 26.6}, "structure": {"cell": {"a": 13.026, "b": 3.931, "c": 9.852, "beta": 118.12}, "sites": [["La", "4i", 0.4004, 0, 0.5913], ["Y", "2a", 0, 0, 0], ["Y", "4i", 0.2055, 0, 0.8072], ["S", "4i", 0.1955, 0, 0.2842], ["S", "4i", 0.3954, 0, 0.0925]], "relaxed_in": "r²SCAN", "starting_structure": "a calculated one from the Alexandria database"}, "ground_state": {"method": "r²SCAN", "program": "dft", "energy_above_hull_meV_per_atom": 51, "magnetic_order": "none"}, "notes_on_the_results": {"notes": ["The plasma frequency is 4.08 eV along b, 3.48 at 21° from [101] and 2.98 at 3° from [10−1], with a root mean square of 3.54. On their own k-mesh, these sums have 0.52 states per eV and atom at the Fermi level.", "The resistivity times λ is 16.0 × 10⁻¹⁶ Ω m² along b, 20.5 at 19° from the normal to the ab plane and 26.6 at 19° from a, with a harmonic mean of 20.1."]}, "run_times": {"this_property": ["r²SCAN single point with band energies, 11 runs (9 atoms, 216 k-points): from 10 s (bands at 264 k-points) to 46 s (bands at 1,803 k-points) on 16 vCPUs (AMD EPYC), summing to 4.0 min.", "BoltzTraP2, band interpolation and Boltzmann transport, 4 runs (9 atoms, 6 bands): from 2 s (111 irreducible k-points) to 19 s (1,909 irreducible k-points) on 4 vCPUs (AMD EPYC), summing to 29 s.", "BoltzTraP2, band interpolation and Boltzmann transport (9 atoms, 6 bands, 5,408 irreducible k-points): 2.6 min on 32 vCPUs (AMD EPYC).", "Together these used 2.5 vCPU-hours."]}}